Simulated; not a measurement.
{"formula": "Rb2CdSnTe4", "space_group": "I-42m", "property": "relaxed structure and formation energy", "method": {"name": "r²SCAN+rVV10", "program": "dft"}, "notes": ["A learned potential took the relaxation's first steps, and DFT finished it. No distortion of lower symmetry was looked for, except any that an order of spins or orbitals brings, so the crystal may be unstable against one.", "The values with spin–orbit coupling rest on a further run, with no atom moved. All the others leave it out.", "The hull is built from a list of measured and predicted phases of these elements, in the same method. Most of those were relaxed by a learned potential and then loosely by DFT, which in a few left the potential's cell as it was.", "The formation energy is relative to bcc Rb, hcp Cd, grey Sn and trigonal Te.", "Our list of phases has no other structure of this formula, so none was compared.", "Without spin–orbit coupling, a narrow gap in r²SCAN+rVV10 of a compound of Sb, Te, Hg or Tl can be too wide as well as too narrow.", "With spin–orbit coupling a gap in r²SCAN+rVV10 is usually too narrow, so it needn't be nearer the real one than the gap without."], "structure": {"cell": {"a": 8.808, "c": 7.396}, "sites": [["Rb", "4c", 0, 0.5, 0], ["Cd", "2a", 0, 0, 0], ["Sn", "2b", 0, 0, 0.5], ["Te", "8i", 0.1719, 0.1719, 0.2606]], "relaxed_in": "r²SCAN+rVV10", "before_relaxation": {"source": "a calculated one, made by putting other elements into a structure from the Materials Project or the Crystallography Open Database and relaxing it with the learned potential PET-OMat", "space_group": "I-42m", "cell": {"a": 9.042, "c": 7.604}, "sites": [["Rb", "4c", 0, 0.5, 0], ["Cd", "2a", 0, 0, 0], ["Sn", "2b", 0, 0, 0.5], ["Te", "8i", 0.1677, 0.1677, 0.2605]]}}, "values": {"formation_energy_eV_per_atom": -0.799, "energy_above_hull_meV_per_atom": 0, "cohesive_energy_eV_per_atom": 2.86, "band_gap_eV": 1.09, "gap_is_direct": false, "least_direct_gap_eV": 1.36, "density_g_per_cm3": 5.28, "volume_Å3_per_atom": 35.86, "magnetic_order": "none", "formation_energy_with_spin_orbit_eV_per_atom": -0.795, "band_gap_with_spin_orbit_eV": 0.87, "least_direct_gap_with_spin_orbit_eV": 1.32, "dimensions_of_bonding": 3, "is_polar": false, "nearest_neighbours_Å": {"Sn–Te": 2.78, "Cd–Te": 2.88, "Rb–Rb": 3.7}, "neighbours": {"Rb": "2 Rb at 3.70 Å and 8 Te (4 at 3.71 and 4 at 3.79 Å)", "Cd": "4 Te at 2.88 Å [CdTe₄ tetrahedron, angles 96 to 117°]", "Sn": "4 Te at 2.78 Å [SnTe₄ tetrahedron, angles 101 to 114°]", "Te": "1 Sn at 2.78 Å, 1 Cd at 2.88 Å (Sn–Te–Cd 82°) and 4 Rb (2 at 3.71 and 2 at 3.79 Å)"}, "shortest_distances_of_other_pairs_Å": {"Cd–Sn": 3.7}, "lowest_mixture_of_other_formulas": [{"formula": "Rb2SnTe3", "space_group": "Cmce", "share_of_atoms": 0.75, "formation_energy_eV_per_atom": -0.848, "structure_is_by_analogy": true}, {"formula": "CdTe", "space_group": "F-43m", "share_of_atoms": 0.25, "formation_energy_eV_per_atom": -0.517, "structure_is_from": "the Materials Project"}], "energy_above_that_mixture_meV_per_atom": -34}, "notes_on_the_results": {"notes": ["Through its 4 Te, Cd shares edges with 2 Sn. Through its 4 Te, Sn shares edges with 2 Cd. That count leaves out Rb.", "The relaxed crystal is itself among the listed phases, one from Alexandria.", "No moments survive from a start with parallel spins.", "The band gap is indirect, from a point near k = (0.17, 0.17, 0) to the zone-boundary point k = (1, 0, 0). The least direct gap lies at the zone-boundary point k = (1, 0, 0). Here k is in the reciprocal axes of the conventional cell."], "on_the_method": {"known_error": "On compounds with a large volume per atom in our tests, it missed measured formation enthalpies by 0.06 eV per atom and volumes by 1.7% on average. Its competing phases and elements may have used any of our builds. Put on one zero, their energies agreed within 0.13 meV per atom in nine of ten, but about one magnetic run in fifty ended in another state."}}, "run_times": {"relaxation_and_ground_state": ["r²SCAN+rVV10 single point, 2 runs (8 atoms): 4 s (3×3×3 k-mesh) and 14 s (32 k-points, spin-polarised) on 4 vCPUs (AMD EPYC).", "r²SCAN+rVV10 relaxation, 2 runs (8 atoms): 26 s (32 k-points, 7 steps) and 68 s (5×5×5 k-mesh, 4 steps) on 4 vCPUs.", "r²SCAN+rVV10 single point with band energies, 2 runs (8 atoms, 32 k-points): 7 s (bands at 12 k-points) and 12 s (bands at 38 k-points) on 4 vCPUs (AMD EPYC).", "r²SCAN+rVV10+SOC single point with band energies, 2 runs (8 atoms, 3×3×3 k-mesh): 12 s (bands at 10 k-points) and 26 s (with a search for the band edges over many further k-points) on 16 vCPUs (Intel Xeon).", "Together these used 19 vCPU-minutes."]}}